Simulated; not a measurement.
{"material": "amorphous Zn₀.₇Al₀.₃O₁.₁₅ on GaN", "family": "amorphous insulators on GaN and silicon carbide", "design": {"channel": "GaN", "host": "Zn", "guest": "Al", "share": 0.3, "nitrogen": 0}, "what": "one periodic stack of amorphous Zn₀.₇Al₀.₃O₁.₁₅ and GaN(0001), with two interfaces", "formula": "Al20Ga120Zn46H18N120O85", "method": "Quenched from the melt with the learned potential PET-MAD, and partly relaxed in r²SCAN with the channel's inner planes held. The barriers use this stack's line-up, HSE06 edges for the channel, and dielectric-dependent PBE0 edges for the vibrating glass. The channel is two mirrored halves, whose backs are capped with hydrogen and face each other across a gap.", "check_against_measurements": {"summary": "Barriers for holes were compared with 18 photoemission values from three groups, mostly of simple oxides on GaN. A change of insulator within one group's values was 0.63 eV off, against 1.03 eV for predicting no change, but among the metal oxides alone it was hardly better than predicting no change. Barriers for electrons failed the same check (1.6 eV off, no better than no change), and oxynitrides, the interface's own dipole and the other properties are unchecked.", "properties": {"barrier for holes": {"bar": "missed, with an error in a change of 0.63 eV, where 0.5 was allowed and predicting no change gives 1.03", "least_change_taken_as_resolved": "0.65 eV"}}, "failed": {"barrier for electrons": "an error in a change of 1.63 eV, against a bar of 0.50 and 1.60 for predicting no change"}}, "known_limit": "Against 12 measured cases on GaN and SiC, ten of this method's conduction edges were within about 0.8 eV, as often high as low. MgO's was about 3 eV too low, and that of an oxide of Al and Ti 1.5 eV too high. So a change in the barrier for electrons between insulators was no better than predicting none.", "caveats": ["By our own rule, a cell is partly crystallised if its cations' strongest Bragg peak is over half a perfect crystal's. Glassy ones have 0.15 to 0.4 of it, and some lie between.", "The hybrid's gaps of these glasses can miss those of real films by about 2 eV either way. Silica's is 9.9 eV against a measured 8.9 (Afanas'ev and Stesmans, 2000), and MgO's barriers on GaN are 2.3 eV for holes and 0.1 for electrons, against a measured 1.2 and 2.8 (Supardan and colleagues, 2019)."], "against_photoemission": "This very pair wasn't compared. In the check's ZnO on GaN, the barrier for holes is 0.71 eV below one group's measured value. This design may miss by another amount.", "quench_ps": 14.1, "partly_crystallised": false, "strongest_bragg_peak_of_the_cations": 0.305, "barriers_ev": {"electrons": -0.232, "holes": 1.53}, "r2scan_gap_at_one_k_point_ev": 2.02, "largest_force_left_ev_angstrom": 0.088, "structure_from_learned_potential": {"lattice_angstrom": [[9.567, 5.524, 0.0], [-9.567, 5.524, 0.0], [0.0, 0.0, 48.587]], "sites_fractional": [["Ga", 0.0003, 0.5039, 0.5761], ["Ga", 0.1677, 0.8356, 0.5777], ["Ga", 0.0005, 0.0008, 0.5779], ["Ga", 0.1681, 0.3333, 0.5781], ["Ga", 0.3347, 0.6663, 0.5765], ["Ga", 0.335, 0.1673, 0.5777], ["Ga", 0.5011, 0.5031, 0.5785], ["Ga", 0.6676, 0.8351, 0.5768], ["Ga", 0.5023, 0.0005, 0.5769], ["Ga", 0.6685, 0.3338, 0.5783], ["Ga", 0.8351, 0.6676, 0.5778], ["Ga", 0.8336, 0.1676, 0.5754], ["N", 0.1678, 0.6688, 0.5639], ["N", 0.3351, 0.0012, 0.5647], ["N", 0.1687, 0.167, 0.5645], ["N", 0.3335, 0.499, 0.5642], ["N", 0.5, 0.833, 0.5637], ["N", 0.5011, 0.335, 0.565], ["N", 0.6678, 0.6682, 0.5646], ["N", 0.8353, 0.0013, 0.5635], ["N", 0.6663, 0.1683, 0.5636], ["N", 0.8331, 0.5005, 0.5642], ["N", 0.002, 0.8345, 0.5643], ["N", 0.0017, 0.3366, 0.5644], ["Ga", 0.1669, 0.6672, 0.5239], ["Ga", 0.3335, 0.0003, 0.5243], ["Ga", 0.1669, 0.1666, 0.5244], ["Ga", 0.3334, 0.4994, 0.5242], ["Ga", 0.5001, 0.8334, 0.5239], ["Ga", 0.5003, 0.3337, 0.5247], ["Ga", 0.6667, 0.6666, 0.5244], ["Ga", 0.834, 0.9999, 0.5238], ["Ga", 0.6664, 0.1673, 0.5238], ["Ga", 0.8329, 0.5, 0.524], ["Ga", 0.0003, 0.8335, 0.5243], ["Ga", 0.0007, 0.334, 0.524], ["N", 0.0, 0.5, 0.5108], ["N", 0.1667, 0.8333, 0.5108], ["N", 0.0, 0.0, 0.5108], ["N", 0.1667, 0.3333, 0.5108], ["N", 0.3333, 0.6667, 0.5108], ["N", 0.3333, 0.1667, 0.5108], ["N", 0.5, 0.5, 0.5108], ["N", 0.6667, 0.8333, 0.5108], ["N", 0.5, 0.0, 0.5108], ["N", 0.6667, 0.3333, 0.5108], ["N", 0.8333, 0.6667, 0.5108], ["N", 0.8333, 0.1667, 0.5108], ["Ga", 0.0, 0.5, 0.4706], ["Ga", 0.1667, 0.8333, 0.4706], ["Ga", 0.0, 0.0, 0.4706], ["Ga", 0.1667, 0.3333, 0.4706], ["Ga", 0.3333, 0.6667, 0.4706], ["Ga", 0.3333, 0.1667, 0.4706], ["Ga", 0.5, 0.5, 0.4706], ["Ga", 0.6667, 0.8333, 0.4706], ["Ga", 0.5, 0.0, 0.4706], ["Ga", 0.6667, 0.3333, 0.4706], ["Ga", 0.8333, 0.6667, 0.4706], ["Ga", 0.8333, 0.1667, 0.4706], ["N", 0.1667, 0.6667, 0.4574], ["N", 0.3333, 1.0, 0.4574], ["N", 0.1667, 0.1667, 0.4574], ["N", 0.3333, 0.5, 0.4574], ["N", 0.5, 0.8333, 0.4574], ["N", 0.5, 0.3333, 0.4574], ["N", 0.6667, 0.6667, 0.4574], ["N", 0.8333, 1.0, 0.4574], ["N", 0.6667, 0.1667, 0.4574], ["N", 0.8333, 0.5, 0.4574], ["N", 0.0, 0.8333, 0.4574], ["N", 1.0, 0.3333, 0.4574], ["Ga", 0.1667, 0.6667, 0.4171], ["Ga", 0.3333, 1.0, 0.4171], ["Ga", 0.1667, 0.1667, 0.4171], ["Ga", 0.3333, 0.5, 0.4171], ["Ga", 0.5, 0.8333, 0.4171], ["Ga", 0.5, 0.3333, 0.4171], ["Ga", 0.6667, 0.6667, 0.4171], ["Ga", 0.8333, 1.0, 0.4171], ["Ga", 0.6667, 0.1667, 0.4171], ["Ga", 0.8333, 0.5, 0.4171], ["Ga", 0.0, 0.8333, 0.4171], ["Ga", 1.0, 0.3333, 0.4171], ["N", 0.0, 0.5, 0.4039], ["N", 0.1667, 0.8333, 0.4039], ["N", 0.0, 0.0, 0.4039], ["N", 0.1667, 0.3333, 0.4039], ["N", 0.3333, 0.6667, 0.4039], ["N", 0.3333, 0.1667, 0.4039], ["N", 0.5, 0.5, 0.4039], ["N", 0.6667, 0.8333, 0.4039], ["N", 0.5, 0.0, 0.4039], ["N", 0.6667, 0.3333, 0.4039], ["N", 0.8333, 0.6667, 0.4039], ["N", 0.8333, 0.1667, 0.4039], ["Ga", 0.0, 0.5, 0.3637], ["Ga", 0.1667, 0.8333, 0.3637], ["Ga", 0.0, 0.0, 0.3637], ["Ga", 0.1667, 0.3333, 0.3637], ["Ga", 0.3333, 0.6667, 0.3637], ["Ga", 0.3333, 0.1667, 0.3637], ["Ga", 0.5, 0.5, 0.3637], ["Ga", 0.6667, 0.8333, 0.3637], ["Ga", 0.5, 0.0, 0.3637], ["Ga", 0.6667, 0.3333, 0.3637], ["Ga", 0.8333, 0.6667, 0.3637], ["Ga", 0.8333, 0.1667, 0.3637], ["N", 0.1667, 0.6667, 0.3505], ["N", 0.3333, 1.0, 0.3505], ["N", 0.1667, 0.1667, 0.3505], ["N", 0.3333, 0.5, 0.3505], ["N", 0.5, 0.8333, 0.3505], ["N", 0.5, 0.3333, 0.3505], ["N", 0.6667, 0.6667, 0.3505], ["N", 0.8333, 1.0, 0.3505], ["N", 0.6667, 0.1667, 0.3505], ["N", 0.8333, 0.5, 0.3505], ["N", 0.0, 0.8333, 0.3505], ["N", 1.0, 0.3333, 0.3505], ["H", 0.3333, 1.0, 0.3295], ["H", 0.1667, 0.1667, 0.3295], ["H", 0.3333, 0.5, 0.3295], ["H", 0.5, 0.8333, 0.3295], ["H", 0.6667, 0.6667, 0.3295], ["H", 0.6667, 0.1667, 0.3295], ["H", 0.8333, 0.5, 0.3295], ["H", 0.0, 0.8333, 0.3295], ["H", 1.0, 0.3333, 0.3295], ["Ga", 0.002, 0.5059, 0.9985], ["Ga", 0.167, 0.839, 0.9978], ["Ga", 0.9973, 0.0043, 0.9981], ["Ga", 0.1679, 0.3366, 0.0006], ["Ga", 0.338, 0.6727, 0.9996], ["Ga", 0.3345, 0.1689, 1.0], ["Ga", 0.5025, 0.5025, 0.0012], ["Ga", 0.6693, 0.8397, 0.0007], ["Ga", 0.5028, 0.0021, 0.0019], ["Ga", 0.6716, 0.3339, 0.0013], ["Ga", 0.8371, 0.6747, 0.9973], ["Ga", 0.8341, 0.1692, 0.0015], ["N", 0.1691, 0.6729, 0.0118], ["N", 0.3329, 0.0013, 0.0128], ["N", 0.1665, 0.1677, 0.0127], ["N", 0.3348, 0.5038, 0.0133], ["N", 0.5019, 0.8351, 0.0143], ["N", 0.5024, 0.3341, 0.0134], ["N", 0.671, 0.6718, 0.0125], ["N", 0.8358, 0.0038, 0.014], ["N", 0.6688, 0.1681, 0.0149], ["N", 0.8361, 0.5077, 0.0121], ["N", 0.0017, 0.8392, 0.0118], ["N", 0.0009, 0.3387, 0.013], ["Ga", 0.1672, 0.6678, 0.0526], ["Ga", 0.3325, 0.9996, 0.0531], ["Ga", 0.1662, 0.1662, 0.053], ["Ga", 0.3335, 0.5008, 0.0534], ["Ga", 0.5002, 0.8332, 0.0538], ["Ga", 0.5001, 0.333, 0.0535], ["Ga", 0.6682, 0.6676, 0.053], ["Ga", 0.8342, 0.0005, 0.0537], ["Ga", 0.667, 0.1667, 0.0543], ["Ga", 0.8343, 0.5019, 0.0528], ["Ga", 0.0003, 0.8342, 0.0525], ["Ga", 0.0002, 0.3344, 0.0533], ["N", 0.0, 0.5, 0.0666], ["N", 0.1667, 0.8333, 0.0666], ["N", 0.0, 0.0, 0.0666], ["N", 0.1667, 0.3333, 0.0666], ["N", 0.3333, 0.6667, 0.0666], ["N", 0.3333, 0.1667, 0.0666], ["N", 0.5, 0.5, 0.0666], ["N", 0.6667, 0.8333, 0.0666], ["N", 0.5, 0.0, 0.0666], ["N", 0.6667, 0.3333, 0.0666], ["N", 0.8333, 0.6667, 0.0666], ["N", 0.8333, 0.1667, 0.0666], ["Ga", 0.0, 0.5, 0.1069], ["Ga", 0.1667, 0.8333, 0.1069], ["Ga", 0.0, 0.0, 0.1069], ["Ga", 0.1667, 0.3333, 0.1069], ["Ga", 0.3333, 0.6667, 0.1069], ["Ga", 0.3333, 0.1667, 0.1069], ["Ga", 0.5, 0.5, 0.1069], ["Ga", 0.6667, 0.8333, 0.1069], ["Ga", 0.5, 0.0, 0.1069], ["Ga", 0.6667, 0.3333, 0.1069], ["Ga", 0.8333, 0.6667, 0.1069], ["Ga", 0.8333, 0.1667, 0.1069], ["N", 0.1667, 0.6667, 0.1201], ["N", 0.3333, 1.0, 0.1201], ["N", 0.1667, 0.1667, 0.1201], ["N", 0.3333, 0.5, 0.1201], ["N", 0.5, 0.8333, 0.1201], ["N", 0.5, 0.3333, 0.1201], ["N", 0.6667, 0.6667, 0.1201], ["N", 0.8333, 1.0, 0.1201], ["N", 0.6667, 0.1667, 0.1201], ["N", 0.8333, 0.5, 0.1201], ["N", 0.0, 0.8333, 0.1201], ["N", 1.0, 0.3333, 0.1201], ["Ga", 0.1667, 0.6667, 0.1604], ["Ga", 0.3333, 1.0, 0.1604], ["Ga", 0.1667, 0.1667, 0.1604], ["Ga", 0.3333, 0.5, 0.1604], ["Ga", 0.5, 0.8333, 0.1604], ["Ga", 0.5, 0.3333, 0.1604], ["Ga", 0.6667, 0.6667, 0.1604], ["Ga", 0.8333, 1.0, 0.1604], ["Ga", 0.6667, 0.1667, 0.1604], ["Ga", 0.8333, 0.5, 0.1604], ["Ga", 0.0, 0.8333, 0.1604], ["Ga", 1.0, 0.3333, 0.1604], ["N", 0.0, 0.5, 0.1735], ["N", 0.1667, 0.8333, 0.1735], ["N", 0.0, 0.0, 0.1735], ["N", 0.1667, 0.3333, 0.1735], ["N", 0.3333, 0.6667, 0.1735], ["N", 0.3333, 0.1667, 0.1735], ["N", 0.5, 0.5, 0.1735], ["N", 0.6667, 0.8333, 0.1735], ["N", 0.5, 0.0, 0.1735], ["N", 0.6667, 0.3333, 0.1735], ["N", 0.8333, 0.6667, 0.1735], ["N", 0.8333, 0.1667, 0.1735], ["Ga", 0.0, 0.5, 0.2138], ["Ga", 0.1667, 0.8333, 0.2138], ["Ga", 0.0, 0.0, 0.2138], ["Ga", 0.1667, 0.3333, 0.2138], ["Ga", 0.3333, 0.6667, 0.2138], ["Ga", 0.3333, 0.1667, 0.2138], ["Ga", 0.5, 0.5, 0.2138], ["Ga", 0.6667, 0.8333, 0.2138], ["Ga", 0.5, 0.0, 0.2138], ["Ga", 0.6667, 0.3333, 0.2138], ["Ga", 0.8333, 0.6667, 0.2138], ["Ga", 0.8333, 0.1667, 0.2138], ["N", 0.1667, 0.6667, 0.227], ["N", 0.3333, 1.0, 0.227], ["N", 0.1667, 0.1667, 0.227], ["N", 0.3333, 0.5, 0.227], ["N", 0.5, 0.8333, 0.227], ["N", 0.5, 0.3333, 0.227], ["N", 0.6667, 0.6667, 0.227], ["N", 0.8333, 1.0, 0.227], ["N", 0.6667, 0.1667, 0.227], ["N", 0.8333, 0.5, 0.227], ["N", 0.0, 0.8333, 0.227], ["N", 1.0, 0.3333, 0.227], ["H", 0.3333, 1.0, 0.248], ["H", 0.1667, 0.1667, 0.248], ["H", 0.3333, 0.5, 0.248], ["H", 0.5, 0.8333, 0.248], ["H", 0.6667, 0.6667, 0.248], ["H", 0.6667, 0.1667, 0.248], ["H", 0.8333, 0.5, 0.248], ["H", 0.0, 0.8333, 0.248], ["H", 1.0, 0.3333, 0.248], ["O", 0.694, 0.9016, 0.7131], ["O", 0.7166, 0.1339, 0.8687], ["O", 0.3872, 0.1736, 0.7712], ["O", 0.4937, 0.5012, 0.6163], ["Al", 0.3263, 0.3298, 0.68], ["Al", 0.6691, 0.1672, 0.9437], ["Al", 0.1746, 0.6682, 0.6272], ["O", 0.2341, 0.2866, 0.8232], ["O", 0.9791, 0.3594, 0.6673], ["O", 0.681, 0.4906, 0.9217], ["Zn", 0.2559, 0.1635, 0.7988], ["Zn", 0.4095, 0.1218, 0.6934], ["O", 0.9806, 0.1014, 0.7049], ["Zn", 0.1657, 0.4098, 0.7875], ["O", 0.9428, 0.9584, 0.8019], ["O", 0.9996, 0.9934, 0.6156], ["Zn", 0.314, 0.264, 0.743], ["Zn", 0.3491, 0.508, 0.9445], ["Zn", 0.4275, 0.6011, 0.638], ["Zn", 0.6636, 0.6451, 0.94], ["O", 0.1971, 0.1555, 0.6715], ["O", 0.3356, 0.5885, 0.8012], ["Zn", 0.3645, 0.8033, 0.6812], ["Zn", 0.8756, 0.1669, 0.6785], ["Zn", 0.5349, 0.3817, 0.8969], ["O", 0.1867, 0.6482, 0.6628], ["O", 0.5309, 0.3391, 0.8594], ["Zn", 0.5866, 0.2092, 0.8478], ["O", 0.3616, 0.6882, 0.9616], ["O", 0.3793, 0.4005, 0.7137], ["Zn", 0.8409, 0.7015, 0.6907], ["O", 0.6767, 0.8604, 0.6145], ["O", 0.1854, 0.4863, 0.9185], ["O", 0.6777, 0.8687, 0.963], ["O", 0.7146, 0.0131, 0.6618], ["Al", 0.1788, 0.6339, 0.7327], ["O", 0.3365, 0.1602, 0.617], ["O", 0.8251, 0.1649, 0.963], ["O", 0.0295, 0.2996, 0.8771], ["O", 0.3702, 0.7357, 0.7229], ["O", 0.8261, 0.0458, 0.7609], ["Zn", 0.0541, 0.2353, 0.8417], ["Zn", 0.3843, 0.5761, 0.708], ["Zn", 0.3547, 0.9983, 0.6321], ["Zn", 0.481, 0.5786, 0.7853], ["O", 0.473, 0.7661, 0.8644], ["Zn", 0.3317, 0.8003, 0.8828], ["Al", 0.2056, 0.3722, 0.8948], ["O", 0.6327, 0.9231, 0.8111], ["Zn", 0.504, 0.3412, 0.6296], ["Zn", 0.8967, 0.6583, 0.8106], ["O", 0.6708, 0.3472, 0.6162], ["O", 0.1679, 0.1974, 0.906], ["Zn", 0.5472, 0.0572, 0.8949], ["O", 0.2863, 0.4479, 0.6644], ["O", 0.1943, 0.8274, 0.6156], ["O", 0.3624, 0.8396, 0.9205], ["Zn", 0.1698, 0.173, 0.9458], ["Al", 0.6265, 0.4218, 0.6958], ["Al", 0.6958, 0.6199, 0.7532], ["O", 0.19, 0.7802, 0.8586], ["Zn", 0.0223, 0.7509, 0.8786], ["Zn", 0.5231, 0.3336, 0.948], ["O", 0.5209, 0.0045, 0.6151], ["O", 0.6289, 0.2075, 0.8096], ["O", 0.1966, 0.005, 0.8258], ["O", 0.489, 0.3462, 0.6704], ["Zn", 0.986, 0.3301, 0.6263], ["O", 0.3342, 0.169, 0.9612], ["Zn", 0.1828, 0.6548, 0.9353], ["Zn", 0.9134, 0.4487, 0.6961], ["Al", 0.0196, 0.0443, 0.8946], ["O", 0.1396, 0.55, 0.766], ["O", 0.17, 0.5006, 0.71], ["O", 0.3771, 0.9735, 0.6709], ["O", 0.8324, 0.2946, 0.9191], ["O", 0.8201, 0.167, 0.6136], ["Zn", 0.3765, 0.3485, 0.8482], ["Zn", 0.1571, 0.1527, 0.6312], ["O", 0.6866, 0.5706, 0.7181], ["O", 0.0021, 0.0436, 0.8587], ["O", 0.1416, 0.309, 0.6156], ["O", 0.9923, 0.5824, 0.7251], ["Zn", 0.5507, 0.8535, 0.7406], ["Zn", 0.835, 0.8312, 0.6297], ["Zn", 0.8489, 0.4816, 0.9309], ["Zn", 0.3351, 0.0018, 0.7506], ["Zn", 0.7538, 0.8912, 0.7882], ["O", 0.8009, 0.1953, 0.7151], ["Zn", 0.9196, 0.5068, 0.7628], ["O", 0.0157, 0.8926, 0.9073], ["O", 0.2581, 0.0907, 0.7201], ["Al", 0.6767, 0.0129, 0.6267], ["O", 0.7894, 0.499, 0.6757], ["Zn", 0.4643, 0.6201, 0.8911], ["O", 0.1611, 0.8565, 0.9588], ["O", 0.2029, 0.8054, 0.7494], ["Zn", 0.0145, 0.3548, 0.9437], ["O", 0.9346, 0.7646, 0.8428], ["O", 0.4871, 0.7233, 0.673], ["O", 0.6226, 0.7333, 0.762], ["O", 0.18, 0.2571, 0.7689], ["O", 0.316, 0.6533, 0.6144], ["Al", 0.1002, 0.0399, 0.6999], ["O", 0.9146, 0.5065, 0.8028], ["O", 0.5059, 0.4951, 0.9635], ["Zn", 0.611, 0.9512, 0.8484], ["O", 0.8446, 0.673, 0.6153], ["O", 0.6773, 0.3121, 0.9639], ["Zn", 0.9933, 0.1333, 0.7822], ["Zn", 0.5462, 0.0148, 0.793], ["Al", 0.1565, 0.4845, 0.6748], ["O", 0.4453, 0.0132, 0.8574], ["O", 0.511, 0.0021, 0.9642], ["O", 0.8528, 0.7068, 0.9587], ["O", 0.348, 0.8829, 0.8054], ["Al", 0.8179, 0.0164, 0.9448], ["O", 0.5832, 0.2603, 0.7122], ["Zn", 0.2441, 0.7172, 0.7864], ["O", 0.5211, 0.1704, 0.9216], ["O", 0.0099, 0.5186, 0.6159], ["O", 0.5534, 0.7196, 0.9227], ["Al", 0.6657, 0.8503, 0.6783], ["O", 0.3138, 0.4763, 0.8647], ["O", 0.7432, 0.3248, 0.7603], ["Al", 0.2906, 0.9234, 0.8362], ["O", 0.1683, 0.3366, 0.9626], ["O", 0.8665, 0.6842, 0.7667], ["Zn", 0.3585, 0.6246, 0.8386], ["Al", 0.5153, 0.8433, 0.9418], ["O", 0.8872, 0.0675, 0.9102], ["O", 0.6479, 0.011, 0.9244], ["O", 0.3944, 0.4309, 0.9093], ["Al", 0.0069, 0.7932, 0.9372], ["O", 0.0139, 0.6614, 0.9155], ["O", 0.7701, 0.7855, 0.6667], ["Zn", 0.8315, 0.3059, 0.8041], ["Zn", 0.818, 0.5105, 0.6338], ["Al", 0.836, 0.0584, 0.726], ["O", 0.5404, 0.0304, 0.7502], ["Zn", 0.018, 0.7751, 0.7393], ["Al", 0.8616, 0.1999, 0.8924], ["O", 0.979, 0.0216, 0.9599], ["O", 0.9855, 0.2747, 0.8071], ["Zn", 0.5824, 0.3116, 0.7814], ["O", 0.0061, 0.858, 0.7056], ["Zn", 0.3551, 0.0069, 0.9436], ["Al", 0.0148, 0.9418, 0.8326], ["O", 0.0084, 0.5148, 0.9604], ["O", 0.5763, 0.4828, 0.7757], ["Al", 0.6678, 0.1979, 0.7347]]}, "structure_after_r2scan": {"lattice_angstrom": [[9.567, 5.524, 0.0], [-9.567, 5.524, 0.0], [0.0, 0.0, 48.587]], "sites_fractional": [["Ga", 0.9992, 0.5006, 0.5761], ["Ga", 0.1668, 0.8319, 0.5779], ["Ga", 0.999, 0.9968, 0.5781], ["Ga", 0.1667, 0.3294, 0.5782], ["Ga", 0.3337, 0.663, 0.5767], ["Ga", 0.3337, 0.1636, 0.5779], ["Ga", 0.4997, 0.4998, 0.5786], ["Ga", 0.6667, 0.832, 0.5767], ["Ga", 0.5016, 0.9975, 0.5771], ["Ga", 0.6671, 0.331, 0.5784], ["Ga", 0.834, 0.6641, 0.578], ["Ga", 0.832, 0.1638, 0.5756], ["N", 0.167, 0.6655, 0.564], ["N", 0.3343, 0.9978, 0.5648], ["N", 0.1673, 0.1631, 0.5647], ["N", 0.3321, 0.4959, 0.5644], ["N", 0.4989, 0.8301, 0.5639], ["N", 0.4997, 0.3319, 0.5651], ["N", 0.667, 0.6651, 0.5647], ["N", 0.8346, 0.9985, 0.5635], ["N", 0.6655, 0.1658, 0.5637], ["N", 0.8322, 0.4974, 0.5642], ["N", 0.0012, 0.8311, 0.5645], ["N", 0.0003, 0.3331, 0.5645], ["Ga", 0.1669, 0.6671, 0.5239], ["Ga", 0.3335, 0.0, 0.5243], ["Ga", 0.1668, 0.1663, 0.5245], ["Ga", 0.3334, 0.4993, 0.5243], ["Ga", 0.5001, 0.8332, 0.5239], ["Ga", 0.5001, 0.3335, 0.5247], ["Ga", 0.6667, 0.6665, 0.5244], ["Ga", 0.8338, 0.9997, 0.5238], ["Ga", 0.6663, 0.1671, 0.5239], ["Ga", 0.8328, 0.4998, 0.5241], ["Ga", 0.0003, 0.8333, 0.5244], ["Ga", 0.0006, 0.3338, 0.5241], ["N", 0.0, 0.5, 0.5108], ["N", 0.1667, 0.8333, 0.5108], ["N", 0.0, 0.0, 0.5108], ["N", 0.1667, 0.3333, 0.5108], ["N", 0.3333, 0.6667, 0.5108], ["N", 0.3333, 0.1667, 0.5108], ["N", 0.5, 0.5, 0.5108], ["N", 0.6667, 0.8333, 0.5108], ["N", 0.5, 0.0, 0.5108], ["N", 0.6667, 0.3333, 0.5108], ["N", 0.8333, 0.6667, 0.5108], ["N", 0.8333, 0.1667, 0.5108], ["Ga", 0.0, 0.5, 0.4706], ["Ga", 0.1667, 0.8333, 0.4706], ["Ga", 0.0, 0.0, 0.4706], ["Ga", 0.1667, 0.3333, 0.4706], ["Ga", 0.3333, 0.6667, 0.4706], ["Ga", 0.3333, 0.1667, 0.4706], ["Ga", 0.5, 0.5, 0.4706], ["Ga", 0.6667, 0.8333, 0.4706], ["Ga", 0.5, 0.0, 0.4706], ["Ga", 0.6667, 0.3333, 0.4706], ["Ga", 0.8333, 0.6667, 0.4706], ["Ga", 0.8333, 0.1667, 0.4706], ["N", 0.1667, 0.6667, 0.4574], ["N", 0.3333, 1.0, 0.4574], ["N", 0.1667, 0.1667, 0.4574], ["N", 0.3333, 0.5, 0.4574], ["N", 0.5, 0.8333, 0.4574], ["N", 0.5, 0.3333, 0.4574], ["N", 0.6667, 0.6667, 0.4574], ["N", 0.8333, 1.0, 0.4574], ["N", 0.6667, 0.1667, 0.4574], ["N", 0.8333, 0.5, 0.4574], ["N", 0.0, 0.8333, 0.4574], ["N", 1.0, 0.3333, 0.4574], ["Ga", 0.1667, 0.6667, 0.4171], ["Ga", 0.3333, 1.0, 0.4171], ["Ga", 0.1667, 0.1667, 0.4171], ["Ga", 0.3333, 0.5, 0.4171], ["Ga", 0.5, 0.8333, 0.4171], ["Ga", 0.5, 0.3333, 0.4171], ["Ga", 0.6667, 0.6667, 0.4171], ["Ga", 0.8333, 1.0, 0.4171], ["Ga", 0.6667, 0.1667, 0.4171], ["Ga", 0.8333, 0.5, 0.4171], ["Ga", 0.0, 0.8333, 0.4171], ["Ga", 1.0, 0.3333, 0.4171], ["N", 0.0, 0.5, 0.4039], ["N", 0.1667, 0.8333, 0.4039], ["N", 0.0, 0.0, 0.4039], ["N", 0.1667, 0.3333, 0.4039], ["N", 0.3333, 0.6667, 0.4039], ["N", 0.3333, 0.1667, 0.4039], ["N", 0.5, 0.5, 0.4039], ["N", 0.6667, 0.8333, 0.4039], ["N", 0.5, 0.0, 0.4039], ["N", 0.6667, 0.3333, 0.4039], ["N", 0.8333, 0.6667, 0.4039], ["N", 0.8333, 0.1667, 0.4039], ["Ga", 0.0, 0.5, 0.3637], ["Ga", 0.1667, 0.8333, 0.3637], ["Ga", 0.0, 0.0, 0.3637], ["Ga", 0.1667, 0.3333, 0.3637], ["Ga", 0.3333, 0.6667, 0.3637], ["Ga", 0.3333, 0.1667, 0.3637], ["Ga", 0.5, 0.5, 0.3637], ["Ga", 0.6667, 0.8333, 0.3637], ["Ga", 0.5, 0.0, 0.3637], ["Ga", 0.6667, 0.3333, 0.3637], ["Ga", 0.8333, 0.6667, 0.3637], ["Ga", 0.8333, 0.1667, 0.3637], ["N", 0.1667, 0.6667, 0.3505], ["N", 0.3333, 1.0, 0.3505], ["N", 0.1667, 0.1667, 0.3505], ["N", 0.3333, 0.5, 0.3505], ["N", 0.5, 0.8333, 0.3505], ["N", 0.5, 0.3333, 0.3505], ["N", 0.6667, 0.6667, 0.3505], ["N", 0.8333, 1.0, 0.3505], ["N", 0.6667, 0.1667, 0.3505], ["N", 0.8333, 0.5, 0.3505], ["N", 0.0, 0.8333, 0.3505], ["N", 1.0, 0.3333, 0.3505], ["H", 0.3333, 1.0, 0.3295], ["H", 0.1667, 0.1667, 0.3295], ["H", 0.3333, 0.5, 0.3295], ["H", 0.5, 0.8333, 0.3295], ["H", 0.6667, 0.6667, 0.3295], ["H", 0.6667, 0.1667, 0.3295], ["H", 0.8333, 0.5, 0.3295], ["H", 0.0, 0.8333, 0.3295], ["H", 1.0, 0.3333, 0.3295], ["Ga", 0.001, 0.5052, 0.9987], ["Ga", 0.1654, 0.838, 0.9981], ["Ga", 0.9962, 0.0038, 0.9985], ["Ga", 0.1666, 0.3357, 0.0009], ["Ga", 0.3369, 0.6717, 0.9999], ["Ga", 0.3334, 0.1681, 0.0001], ["Ga", 0.5014, 0.5016, 0.0014], ["Ga", 0.6681, 0.8391, 0.001], ["Ga", 0.5016, 0.0013, 0.0021], ["Ga", 0.671, 0.3332, 0.0015], ["Ga", 0.836, 0.674, 0.9977], ["Ga", 0.833, 0.1687, 0.0016], ["N", 0.1683, 0.6723, 0.0119], ["N", 0.3318, 0.0006, 0.0129], ["N", 0.1658, 0.1672, 0.0128], ["N", 0.3339, 0.503, 0.0134], ["N", 0.501, 0.8346, 0.0144], ["N", 0.5017, 0.3333, 0.0134], ["N", 0.6698, 0.6712, 0.0125], ["N", 0.8347, 0.0036, 0.0142], ["N", 0.6678, 0.1673, 0.0149], ["N", 0.8352, 0.507, 0.0122], ["N", 0.0006, 0.8388, 0.012], ["N", 1.0, 0.3381, 0.0131], ["Ga", 0.1671, 0.6678, 0.0526], ["Ga", 0.3325, 0.9996, 0.0532], ["Ga", 0.1661, 0.1661, 0.0531], ["Ga", 0.3334, 0.5007, 0.0534], ["Ga", 0.5002, 0.8331, 0.0539], ["Ga", 0.5001, 0.3329, 0.0535], ["Ga", 0.6681, 0.6677, 0.053], ["Ga", 0.834, 0.0004, 0.0537], ["Ga", 0.667, 0.1666, 0.0543], ["Ga", 0.8342, 0.5019, 0.0528], ["Ga", 0.0002, 0.8342, 0.0526], ["Ga", 0.0001, 0.3344, 0.0533], ["N", 0.0, 0.5, 0.0666], ["N", 0.1667, 0.8333, 0.0666], ["N", 0.0, 0.0, 0.0666], ["N", 0.1667, 0.3333, 0.0666], ["N", 0.3333, 0.6667, 0.0666], ["N", 0.3333, 0.1667, 0.0666], ["N", 0.5, 0.5, 0.0666], ["N", 0.6667, 0.8333, 0.0666], ["N", 0.5, 0.0, 0.0666], ["N", 0.6667, 0.3333, 0.0666], ["N", 0.8333, 0.6667, 0.0666], ["N", 0.8333, 0.1667, 0.0666], ["Ga", 0.0, 0.5, 0.1069], ["Ga", 0.1667, 0.8333, 0.1069], ["Ga", 0.0, 0.0, 0.1069], ["Ga", 0.1667, 0.3333, 0.1069], ["Ga", 0.3333, 0.6667, 0.1069], ["Ga", 0.3333, 0.1667, 0.1069], ["Ga", 0.5, 0.5, 0.1069], ["Ga", 0.6667, 0.8333, 0.1069], ["Ga", 0.5, 0.0, 0.1069], ["Ga", 0.6667, 0.3333, 0.1069], ["Ga", 0.8333, 0.6667, 0.1069], ["Ga", 0.8333, 0.1667, 0.1069], ["N", 0.1667, 0.6667, 0.1201], ["N", 0.3333, 1.0, 0.1201], ["N", 0.1667, 0.1667, 0.1201], ["N", 0.3333, 0.5, 0.1201], ["N", 0.5, 0.8333, 0.1201], ["N", 0.5, 0.3333, 0.1201], ["N", 0.6667, 0.6667, 0.1201], ["N", 0.8333, 1.0, 0.1201], ["N", 0.6667, 0.1667, 0.1201], ["N", 0.8333, 0.5, 0.1201], ["N", 0.0, 0.8333, 0.1201], ["N", 1.0, 0.3333, 0.1201], ["Ga", 0.1667, 0.6667, 0.1604], ["Ga", 0.3333, 1.0, 0.1604], ["Ga", 0.1667, 0.1667, 0.1604], ["Ga", 0.3333, 0.5, 0.1604], ["Ga", 0.5, 0.8333, 0.1604], ["Ga", 0.5, 0.3333, 0.1604], ["Ga", 0.6667, 0.6667, 0.1604], ["Ga", 0.8333, 1.0, 0.1604], ["Ga", 0.6667, 0.1667, 0.1604], ["Ga", 0.8333, 0.5, 0.1604], ["Ga", 0.0, 0.8333, 0.1604], ["Ga", 1.0, 0.3333, 0.1604], ["N", 0.0, 0.5, 0.1735], ["N", 0.1667, 0.8333, 0.1735], ["N", 0.0, 0.0, 0.1735], ["N", 0.1667, 0.3333, 0.1735], ["N", 0.3333, 0.6667, 0.1735], ["N", 0.3333, 0.1667, 0.1735], ["N", 0.5, 0.5, 0.1735], ["N", 0.6667, 0.8333, 0.1735], ["N", 0.5, 0.0, 0.1735], ["N", 0.6667, 0.3333, 0.1735], ["N", 0.8333, 0.6667, 0.1735], ["N", 0.8333, 0.1667, 0.1735], ["Ga", 0.0, 0.5, 0.2138], ["Ga", 0.1667, 0.8333, 0.2138], ["Ga", 0.0, 0.0, 0.2138], ["Ga", 0.1667, 0.3333, 0.2138], ["Ga", 0.3333, 0.6667, 0.2138], ["Ga", 0.3333, 0.1667, 0.2138], ["Ga", 0.5, 0.5, 0.2138], ["Ga", 0.6667, 0.8333, 0.2138], ["Ga", 0.5, 0.0, 0.2138], ["Ga", 0.6667, 0.3333, 0.2138], ["Ga", 0.8333, 0.6667, 0.2138], ["Ga", 0.8333, 0.1667, 0.2138], ["N", 0.1667, 0.6667, 0.227], ["N", 0.3333, 1.0, 0.227], ["N", 0.1667, 0.1667, 0.227], ["N", 0.3333, 0.5, 0.227], ["N", 0.5, 0.8333, 0.227], ["N", 0.5, 0.3333, 0.227], ["N", 0.6667, 0.6667, 0.227], ["N", 0.8333, 1.0, 0.227], ["N", 0.6667, 0.1667, 0.227], ["N", 0.8333, 0.5, 0.227], ["N", 0.0, 0.8333, 0.227], ["N", 1.0, 0.3333, 0.227], ["H", 0.3333, 1.0, 0.248], ["H", 0.1667, 0.1667, 0.248], ["H", 0.3333, 0.5, 0.248], ["H", 0.5, 0.8333, 0.248], ["H", 0.6667, 0.6667, 0.248], ["H", 0.6667, 0.1667, 0.248], ["H", 0.8333, 0.5, 0.248], ["H", 0.0, 0.8333, 0.248], ["H", 1.0, 0.3333, 0.248], ["O", 0.6885, 0.8919, 0.7134], ["O", 0.7124, 0.1283, 0.869], ["O", 0.3804, 0.1632, 0.772], ["O", 0.49, 0.4942, 0.6165], ["Al", 0.322, 0.3204, 0.6807], ["Al", 0.6662, 0.1642, 0.944], ["Al", 0.1716, 0.6613, 0.6275], ["O", 0.2277, 0.277, 0.824], ["O", 0.9749, 0.3501, 0.6678], ["O", 0.6778, 0.4878, 0.9219], ["Zn", 0.2488, 0.1535, 0.7996], ["Zn", 0.4054, 0.1121, 0.694], ["O", 0.9748, 0.0902, 0.7053], ["Zn", 0.1596, 0.4004, 0.7883], ["O", 0.9354, 0.948, 0.8025], ["O", 0.9965, 0.9871, 0.6159], ["Zn", 0.3074, 0.2534, 0.7438], ["Zn", 0.3467, 0.5055, 0.9449], ["Zn", 0.4228, 0.5924, 0.6384], ["Zn", 0.6608, 0.6424, 0.9402], ["O", 0.193, 0.1462, 0.6719], ["O", 0.3303, 0.5797, 0.802], ["Zn", 0.3593, 0.7936, 0.6817], ["Zn", 0.8711, 0.1574, 0.6791], ["Zn", 0.5309, 0.3769, 0.8974], ["O", 0.1821, 0.6385, 0.6631], ["O", 0.5249, 0.3314, 0.86], ["Zn", 0.5798, 0.2009, 0.8484], ["O", 0.3599, 0.6863, 0.9619], ["O", 0.3733, 0.3904, 0.7144], ["Zn", 0.835, 0.6919, 0.6913], ["O", 0.6745, 0.8549, 0.6145], ["O", 0.1824, 0.4835, 0.9189], ["O", 0.6749, 0.8674, 0.9633], ["O", 0.7106, 0.0042, 0.6621], ["Al", 0.1728, 0.6232, 0.7334], ["O", 0.3341, 0.1536, 0.6171], ["O", 0.8224, 0.1627, 0.9632], ["O", 0.0259, 0.2956, 0.8775], ["O", 0.3641, 0.7251, 0.7235], ["O", 0.8199, 0.0353, 0.7614], ["Zn", 0.0477, 0.2276, 0.8422], ["Zn", 0.379, 0.5662, 0.7086], ["Zn", 0.3523, 0.9917, 0.6325], ["Zn", 0.4759, 0.5693, 0.7862], ["O", 0.4677, 0.7604, 0.8649], ["Zn", 0.3256, 0.793, 0.8834], ["Al", 0.2015, 0.3682, 0.8953], ["O", 0.6256, 0.9146, 0.8116], ["Zn", 0.5012, 0.3347, 0.6301], ["Zn", 0.8927, 0.6515, 0.8109], ["O", 0.6684, 0.342, 0.6164], ["O", 0.1633, 0.1931, 0.9063], ["Zn", 0.5426, 0.0517, 0.8951], ["O", 0.2824, 0.4388, 0.665], ["O", 0.1919, 0.8208, 0.6159], ["O", 0.3592, 0.8369, 0.9208], ["Zn", 0.1668, 0.1701, 0.9461], ["Al", 0.6222, 0.4118, 0.6964], ["Al", 0.6895, 0.6102, 0.7537], ["O", 0.1829, 0.7707, 0.8592], ["Zn", 0.0159, 0.7446, 0.8791], ["Zn", 0.5203, 0.3308, 0.9483], ["O", 0.5191, 0.9988, 0.6152], ["O", 0.6227, 0.1985, 0.8102], ["O", 0.1884, 0.9942, 0.8264], ["O", 0.4848, 0.3371, 0.671], ["Zn", 0.9839, 0.3235, 0.6266], ["O", 0.3316, 0.1664, 0.9614], ["Zn", 0.1801, 0.6522, 0.9357], ["Zn", 0.9076, 0.4377, 0.6967], ["Al", 0.0149, 0.0396, 0.895], ["O", 0.1334, 0.5396, 0.7666], ["O", 0.1642, 0.4905, 0.7104], ["O", 0.3726, 0.9641, 0.6713], ["O", 0.8288, 0.2917, 0.9194], ["O", 0.8181, 0.1606, 0.6138], ["Zn", 0.3698, 0.3405, 0.8491], ["Zn", 0.1545, 0.146, 0.6315], ["O", 0.6804, 0.5602, 0.7187], ["O", 0.9954, 0.0357, 0.8591], ["O", 0.1392, 0.3022, 0.6156], ["O", 0.987, 0.5721, 0.7255], ["Zn", 0.545, 0.8433, 0.741], ["Zn", 0.8317, 0.8245, 0.6301], ["Zn", 0.845, 0.4783, 0.9312], ["Zn", 0.3285, 0.9915, 0.7513], ["Zn", 0.7464, 0.8811, 0.7889], ["O", 0.7956, 0.1846, 0.7157], ["Zn", 0.9135, 0.4975, 0.7632], ["O", 0.0116, 0.8883, 0.9076], ["O", 0.253, 0.0808, 0.7205], ["Al", 0.6744, 0.0067, 0.627], ["O", 0.7853, 0.49, 0.6763], ["Zn", 0.4592, 0.6151, 0.8917], ["O", 0.1574, 0.8533, 0.959], ["O", 0.1969, 0.7949, 0.75], ["Zn", 0.0114, 0.3513, 0.944], ["O", 0.9256, 0.7548, 0.8433], ["O", 0.482, 0.7136, 0.6735], ["O", 0.6159, 0.7232, 0.7627], ["O", 0.1736, 0.2475, 0.7696], ["O", 0.3131, 0.6467, 0.6146], ["Al", 0.0955, 0.03, 0.7002], ["O", 0.9071, 0.4975, 0.8031], ["O", 0.5034, 0.4923, 0.9637], ["Zn", 0.6053, 0.9454, 0.8488], ["O", 0.8415, 0.6663, 0.6157], ["O", 0.6744, 0.3089, 0.9641], ["Zn", 0.9866, 0.1235, 0.7829], ["Zn", 0.5388, 0.0059, 0.7935], ["Al", 0.1521, 0.4749, 0.6753], ["O", 0.4377, 0.0046, 0.858], ["O", 0.5084, 0.9997, 0.9644], ["O", 0.8497, 0.7033, 0.9589], ["O", 0.3407, 0.8727, 0.806], ["Al", 0.815, 0.0143, 0.9451], ["O", 0.5791, 0.2501, 0.7127], ["Zn", 0.2381, 0.7071, 0.7869], ["O", 0.5176, 0.1659, 0.9218], ["O", 0.0075, 0.5122, 0.616], ["O", 0.5507, 0.7172, 0.923], ["Al", 0.6607, 0.841, 0.6787], ["O", 0.3092, 0.4709, 0.8653], ["O", 0.7382, 0.3149, 0.7609], ["Al", 0.283, 0.9132, 0.8368], ["O", 0.1659, 0.3344, 0.9629], ["O", 0.8607, 0.6747, 0.767], ["Zn", 0.3546, 0.6186, 0.8391], ["Al", 0.5127, 0.841, 0.942], ["O", 0.8838, 0.0649, 0.9106], ["O", 0.6452, 0.0084, 0.9247], ["O", 0.3904, 0.4258, 0.9097], ["Al", 0.0035, 0.7888, 0.9374], ["O", 0.0105, 0.657, 0.9159], ["O", 0.7656, 0.7767, 0.6671], ["Zn", 0.8249, 0.2971, 0.8045], ["Zn", 0.8153, 0.504, 0.6343], ["Al", 0.8306, 0.0478, 0.7265], ["O", 0.5342, 0.0203, 0.7507], ["Zn", 0.0123, 0.7646, 0.7397], ["Al", 0.8576, 0.1966, 0.8927], ["O", 0.9758, 0.0203, 0.9603], ["O", 0.9785, 0.2656, 0.8077], ["Zn", 0.5766, 0.302, 0.7819], ["O", 0.0022, 0.848, 0.7059], ["Zn", 0.3514, 0.0036, 0.944], ["Al", 0.0072, 0.9323, 0.8332], ["O", 0.0056, 0.5112, 0.9606], ["O", 0.571, 0.4736, 0.7764], ["Al", 0.6629, 0.1876, 0.7353]]}, "definitions": "The barrier for holes is the channel's valence edge less the insulator's, and that for electrons is the insulator's conduction edge less the channel's. By our own rule, the glass's valence edge passes over one filled level for every 20 anions, which in oxides usually puts it 0.2 to 0.7 eV under the highest, and with nitrogen can put it further. Its conduction edge passes over up to as many empty levels that are spread over fewer than ten atoms.", "run_times": ["r²SCAN and HSE06 on the channel's crystal (4 atoms): 11 s on 16 vCPUs (Intel Xeon).", "melt, quench and vibrations of the glass with PET-MAD, 6 runs (129 atoms): 1,602 to 2,040 s each on 4 vCPUs (AMD EPYC, Intel Xeon).", "r²SCAN relaxation of the glass in the DFT code, 6 runs (129 atoms): 251 to 1,633 s each on 16 vCPUs (Intel Xeon).", "levels of the glass in the DFT code, once with HSE06 and twice with dielectric-dependent PBE0, 6 runs (129 atoms): 436 to 1,385 s each on 16 vCPUs (Intel Xeon).", "melt and quench of the insulator on the channel with PET-MAD, 10 runs (319 atoms): 819 to 1,285 s each on 16 vCPUs (AMD EPYC, Intel Xeon).", "r²SCAN relaxation of the stack in the DFT code, 10 runs (409 atoms): 409 to 1,229 s each on 16 vCPUs (Intel Xeon)."]}